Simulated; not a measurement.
{"series": "Core levels of the products of the adsorption of compounds of Hf on TiN(111), with a full layer of O in the places of the next N, and H on one O in three", "what_changes": "the ligands", "about": "These values are gathered from the members' own records, and the series may have further members that aren't given here. A pair of members is compared in the methods that have both. The methods disagree on it if two put it in opposite orders, each by more than any stated margin, and it's otherwise too close to tell if one is within that margin. Signs are counted likewise. A percentage is null where the mean size is within the margin. Agreement between methods doesn't show that they're right.", "quantities": [{"quantity": "Hf 4f7/2 binding energy from the Fermi level, in eV", "methods_and_checks": ["Plane-wave PAW DFT in VASP 6.6.1, as the difference of total energies with and without a core hole, corrected on a surface for the hole's periodic images. Each functional takes the same structure, which r²SCAN+rVV10 in our DFT code relaxed, mostly from a learned potential's proposal. Each element's binding energies are tied to one measured line, so the functionals' agreement on their size shows little, and it's their changes between members that test them. The runs have a frozen core, and on our test molecules r²SCAN's 2p shifts of Al, Si, P and S were on average 6 to 7% larger than all-electron PySCF's, by up to 0.6 eV, and some metals' were off by as large a share or more. A small shift whose initial- and final-state parts nearly cancel can be off by a larger one. A member with unlike atoms of an element gives the sort that its note names. Unless the quantity names an element, that atom can be of another element from one member to the next, as the one that binds comes first. Outside metals each face has its own zero, its vacuum level, so a change of binding energy between faces includes that of their potentials, and spectra wouldn't show it as it stands. Members can differ in their site and coverage, and their own records have the known errors."], "members": [{"member": "Hf(NMe2)4", "note": "4f7/2 of Hf in C8H27HfN4, bonded to 4 N, and to O of the surface; its sort is unchecked against measurements", "r²SCAN": 17.06, "RPBE": 16.86, "PBEsol": 16.7}, {"member": "HfCp(NMe2)3", "note": "4f7/2 of Hf in C11H24HfN3 (which has no bond to the surface), bonded to 3 N and 5 C; its own record has a doubt; its sort is unchecked against measurements", "r²SCAN": 16.65, "RPBE": 16.47, "PBEsol": 16.33}, {"member": "Hf(NEtMe)4", "note": "4f7/2 of Hf in C12H35HfN4, bonded to 4 N, and to O of the surface; its sort is unchecked against measurements", "r²SCAN": 17.13, "RPBE": 16.92, "PBEsol": 16.77}], "agreement": {"margin": 0.1, "all methods": {"on_each_member's_sign": {"agree": 3, "disagree": 0}, "on_each_pair's_order": {"agree": 2, "disagree": 0, "too_close_to_tell": 1}}, "RPBE against r²SCAN": {"on_each_member's_sign": {"agree": 3, "disagree": 0}, "on_each_pair's_order": {"agree": 2, "disagree": 0, "too_close_to_tell": 1}, "mean_difference": -0.197, "mean_absolute_difference_as_percent_of_the_mean_size": 1.2, "mean_absolute_difference_in_changes_between_members_as_percent_of_their_mean_size": 6.2}, "PBEsol against r²SCAN": {"on_each_member's_sign": {"agree": 3, "disagree": 0}, "on_each_pair's_order": {"agree": 2, "disagree": 0, "too_close_to_tell": 1}, "mean_difference": -0.347, "mean_absolute_difference_as_percent_of_the_mean_size": 2.0, "mean_absolute_difference_in_changes_between_members_as_percent_of_their_mean_size": 8.3}}}, {"quantity": "shift of the named atom's line from the free molecule's, in eV", "methods_and_checks": ["Plane-wave PAW DFT in VASP 6.6.1, as the difference of total energies with and without a core hole, corrected on a surface for the hole's periodic images. Each functional takes the same structure, which r²SCAN+rVV10 in our DFT code relaxed, mostly from a learned potential's proposal. Each element's binding energies are tied to one measured line, so the functionals' agreement on their size shows little, and it's their changes between members that test them. The runs have a frozen core, and on our test molecules r²SCAN's 2p shifts of Al, Si, P and S were on average 6 to 7% larger than all-electron PySCF's, by up to 0.6 eV, and some metals' were off by as large a share or more. A small shift whose initial- and final-state parts nearly cancel can be off by a larger one. A member with unlike atoms of an element gives the sort that its note names. Unless the quantity names an element, that atom can be of another element from one member to the next, as the one that binds comes first. Outside metals each face has its own zero, its vacuum level, so a change of binding energy between faces includes that of their potentials, and spectra wouldn't show it as it stands. Members can differ in their site and coverage, and their own records have the known errors."], "members": [{"member": "Hf(NMe2)4", "note": "4f7/2 of Hf in C8H27HfN4, bonded to 4 N, and to O of the surface; counted from free Hf(NMe2)4's Hf bonded to 4 N; its sort is unchecked against measurements", "r²SCAN": 0.35, "RPBE": 0.2, "PBEsol": 0.34}, {"member": "HfCp(NMe2)3", "note": "4f7/2 of Hf in C11H24HfN3 (which has no bond to the surface), bonded to 3 N and 5 C; counted from free HfCp(NMe2)3's Hf bonded to 3 N and 5 C; its own record has a doubt; its sort is unchecked against measurements", "r²SCAN": -0.31, "RPBE": -0.42, "PBEsol": -0.28}, {"member": "Hf(NEtMe)4", "note": "4f7/2 of Hf in C12H35HfN4, bonded to 4 N, and to O of the surface; counted from free Hf(NEtMe)4's Hf bonded to 4 N; its sort is unchecked against measurements", "r²SCAN": 0.47, "RPBE": 0.33, "PBEsol": 0.47}], "agreement": {"margin": 0.1, "all methods": {"on_each_member's_sign": {"agree": 3, "disagree": 0}, "on_each_pair's_order": {"agree": 3, "disagree": 0}}, "RPBE against r²SCAN": {"on_each_member's_sign": {"agree": 3, "disagree": 0}, "on_each_pair's_order": {"agree": 3, "disagree": 0}, "mean_difference": -0.133, "mean_absolute_difference_as_percent_of_the_mean_size": 35.4, "mean_absolute_difference_in_changes_between_members_as_percent_of_their_mean_size": 5.1}, "PBEsol against r²SCAN": {"on_each_member's_sign": {"agree": 3, "disagree": 0}, "on_each_pair's_order": {"agree": 3, "disagree": 0}, "mean_difference": 0.00667, "mean_absolute_difference_as_percent_of_the_mean_size": 3.5, "mean_absolute_difference_in_changes_between_members_as_percent_of_their_mean_size": 5.1}}}, {"quantity": "N 1s binding energy from the Fermi level, in eV", "methods_and_checks": ["Plane-wave PAW DFT in VASP 6.6.1, as the difference of total energies with and without a core hole, corrected on a surface for the hole's periodic images. Each functional takes the same structure, which r²SCAN+rVV10 in our DFT code relaxed, mostly from a learned potential's proposal. Each element's binding energies are tied to one measured line, so the functionals' agreement on their size shows little, and it's their changes between members that test them. The runs have a frozen core, and on our test molecules r²SCAN's 2p shifts of Al, Si, P and S were on average 6 to 7% larger than all-electron PySCF's, by up to 0.6 eV, and some metals' were off by as large a share or more. A small shift whose initial- and final-state parts nearly cancel can be off by a larger one. A member with unlike atoms of an element gives the sort that its note names. Unless the quantity names an element, that atom can be of another element from one member to the next, as the one that binds comes first. Outside metals each face has its own zero, its vacuum level, so a change of binding energy between faces includes that of their potentials, and spectra wouldn't show it as it stands. Members can differ in their site and coverage, and their own records have the known errors."], "members": [{"member": "Hf(NMe2)4", "note": "1s of N in C8H27HfN4, bonded to H, 2 C and Hf; its own record has a doubt; its sort is unchecked against measurements. With a hole in every cell the work function is under 2 eV, so the species probably draws too many electrons.", "r²SCAN": 400.98, "RPBE": 400.96, "PBEsol": 400.95}, {"member": "HfCp(NMe2)3", "note": "1s of N in C11H24HfN3 (which has no bond to the surface), bonded to H, 2 C and Hf; its own record has a doubt; its sort is unchecked against measurements. With a hole in every cell the work function is under 2 eV, so the species probably draws too many electrons.", "r²SCAN": 401.54, "RPBE": 401.49, "PBEsol": 401.45}, {"member": "Hf(NEtMe)4", "note": "1s of N in C12H35HfN4, bonded to H, 2 C and Hf; its own record has a doubt; its sort is unchecked against measurements. With a hole in every cell the work function is under 2 eV, so the species probably draws too many electrons.", "r²SCAN": 400.88, "RPBE": 400.86, "PBEsol": 400.85}], "agreement": {"margin": 0.1, "all methods": {"on_each_member's_sign": {"agree": 3, "disagree": 0}, "on_each_pair's_order": {"agree": 2, "disagree": 0, "too_close_to_tell": 1}}, "RPBE against r²SCAN": {"on_each_member's_sign": {"agree": 3, "disagree": 0}, "on_each_pair's_order": {"agree": 2, "disagree": 0, "too_close_to_tell": 1}, "mean_difference": -0.03, "mean_absolute_difference_as_percent_of_the_mean_size": 0.0, "mean_absolute_difference_in_changes_between_members_as_percent_of_their_mean_size": 4.5}, "PBEsol against r²SCAN": {"on_each_member's_sign": {"agree": 3, "disagree": 0}, "on_each_pair's_order": {"agree": 2, "disagree": 0, "too_close_to_tell": 1}, "mean_difference": -0.05, "mean_absolute_difference_as_percent_of_the_mean_size": 0.0, "mean_absolute_difference_in_changes_between_members_as_percent_of_their_mean_size": 9.1}}}, {"quantity": "C 1s binding energy from the Fermi level, in eV", "methods_and_checks": ["Plane-wave PAW DFT in VASP 6.6.1, as the difference of total energies with and without a core hole, corrected on a surface for the hole's periodic images. Each functional takes the same structure, which r²SCAN+rVV10 in our DFT code relaxed, mostly from a learned potential's proposal. Each element's binding energies are tied to one measured line, so the functionals' agreement on their size shows little, and it's their changes between members that test them. The runs have a frozen core, and on our test molecules r²SCAN's 2p shifts of Al, Si, P and S were on average 6 to 7% larger than all-electron PySCF's, by up to 0.6 eV, and some metals' were off by as large a share or more. A small shift whose initial- and final-state parts nearly cancel can be off by a larger one. A member with unlike atoms of an element gives the sort that its note names. Unless the quantity names an element, that atom can be of another element from one member to the next, as the one that binds comes first. Outside metals each face has its own zero, its vacuum level, so a change of binding energy between faces includes that of their potentials, and spectra wouldn't show it as it stands. Members can differ in their site and coverage, and their own records have the known errors."], "members": [{"member": "Hf(NMe2)4", "note": "1s of C in C8H27HfN4, bonded to 3 H and N; its own record has a doubt; its sort is unchecked against measurements. With a hole in every cell the work function is under 2 eV, so the species probably draws too many electrons.", "r²SCAN": 287.33, "RPBE": 287.2, "PBEsol": 287.14}, {"member": "HfCp(NMe2)3", "note": "1s of C in C11H24HfN3 (which has no bond to the surface), bonded to 3 H and N; its own record has a doubt; its sort is unchecked against measurements. With a hole in every cell the work function is under 2 eV, so the species probably draws too many electrons.", "r²SCAN": 287.33, "RPBE": 287.22, "PBEsol": 287.12}, {"member": "Hf(NEtMe)4", "note": "1s of C in C12H35HfN4, bonded to 3 H and N; its own record has a doubt; its sort is unchecked against measurements. With a hole in every cell the work function is under 2 eV, so the species probably draws too many electrons.", "r²SCAN": 287.05, "RPBE": 286.94, "PBEsol": 286.87}], "agreement": {"margin": 0.1, "all methods": {"on_each_member's_sign": {"agree": 3, "disagree": 0}, "on_each_pair's_order": {"agree": 2, "disagree": 0, "too_close_to_tell": 1}}, "RPBE against r²SCAN": {"on_each_member's_sign": {"agree": 3, "disagree": 0}, "on_each_pair's_order": {"agree": 2, "disagree": 0, "too_close_to_tell": 1}, "mean_difference": -0.117, "mean_absolute_difference_as_percent_of_the_mean_size": 0.0, "mean_absolute_difference_in_changes_between_members_as_percent_of_their_mean_size": 7.1}, "PBEsol against r²SCAN": {"on_each_member's_sign": {"agree": 3, "disagree": 0}, "on_each_pair's_order": {"agree": 2, "disagree": 0, "too_close_to_tell": 1}, "mean_difference": -0.193, "mean_absolute_difference_as_percent_of_the_mean_size": 0.1, "mean_absolute_difference_in_changes_between_members_as_percent_of_their_mean_size": 10.7}}}]}